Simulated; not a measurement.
{"what": "the F 1s, Si 2p and O 1s XPS lines at a defect", "defect": "a dangling bond on Si, backed by three O", "passivant": "F", "place": "3.3 Å into the amorphous SiO₂ from interface 1, Si(001) under SiO₂", "stack": "SiO₂ on Si(001) (model 4)", "series": ["XPS lines: F on the dangling bonds in a stack of SiO₂ on Si(001) (model 4)"], "model": "The clean cell has 280 atoms and is 11.5 × 11.5 Å in the plane. It repeats 18 Å of Si and 16 Å of amorphous SiO₂, with no vacuum. In the plane the Si has r²SCAN's lattice constant (a = 5.444 Å). The film is one small, fully bonded network of about 2.2 g/cm³, which stands in for the glass. The channel's atoms with one, two and three bonds to O number 1, 5 and 6 at interface 1, and 3, 2 and 6 at interface 2. The cell is one of 48 networks that were annealed by switching bonds under a model of springs, with six H atoms on chosen sorts of site. The learned potential PET-MAD relaxed the lowest, and r²SCAN chose among eight for a low energy, a clean gap, a small field in the channel and a usual density. The cell was aged until 47 anneals and pushes with PET-MAD proposed nothing that r²SCAN put 0.01 eV lower. r²SCAN then relaxed its atoms and its period. A real interface has many local structures, and this is only one.", "method": "XPS binding energies by ΔSCF in VASP 6.6.1, with plane waves to 420 eV and PAW potentials, in the screened hybrid HSE06, the meta-GGA r²SCAN and the GGA PBEsol, each self-consistent. A binding energy is the total energy with one core electron taken from one atom, less the ground state's, with the atoms held. The valence electrons relax about the hole. The hole is spherical and has no spin, and the other core electrons are frozen, so there are no multiplets, spin–orbit splittings, satellites or widths. The structures were relaxed beforehand in our DFT code's HSE06. The runs have the one k-point (¼, ¼, ¼). The electron leaves the cell, and the hole's periodic images are removed by this study's own solution of Komsa and Pasquarello's model, with the layers' calculated optical permittivities. That leaves a lone hole at its nearest interface, with the thick layer on each side going on for ever, and with any layer of under 8.5 Å between them as it is. No layer has free carriers. The defect has the lowest form that a search found near its site, from starts that were built by rule or proposed by learned potentials. It's named as it was built, and its bonds show what it became. Only a few of the added and near atoms have a hole. Most near ones were picked for a bond to an added atom or for the largest change of their potential in our DFT code, so they aren't typical. Each charge has the spin that a search for lower electronic states found in our DFT code, and keeps it with the hole. Of the charges that stayed at the defect, those given are up to three that HSE06 has lowest as the Fermi level crosses the gap of Si, with the one at its top, and the neutral one of a bare O vacancy. None under −4 was tried, and those over +4 only for some impurities and added protons. The defect's own images are removed by that model too, with static permittivities, and its cell is lined up with the clean stack at the far atoms. The PAW files are F, H, O and Si_GW. VASP's warning from BRMIX comes once, as a charged cell's run starts from neutral atoms' densities, and is harmless there. Where mixing didn't settle, a run went on by direct minimisation, and any error from FEXCP is that first try's.", "known_errors": "Against measurements, this study's HSE06 values (r²SCAN's at metals) were off on average by 0.32 eV (28.4%) in 55 shifts of atoms at interfaces or defects (with the right sign in 50 of the 51 of 0.3 eV or more), 0.33 eV (12.1%) in 16 shifts between layers (with the right sign in 16 of the 16 of 0.3 eV or more) and 0.42 eV (42% of a typical shift of 1 eV) in 38 lines counted from another element's or from a metal's Fermi level. Our marks are 25% with nine right signs in ten for each of the first two groups, and 0.5 eV for the third. By those, the first misses. Without GeO₂'s values, whose miss led us to change Ge's PAW file, the first group was 0.29 eV (26.6%) off, and the first misses. 49 more measured values have no calculated one. A measured peak's assignment to a bonding is itself often inferred, and some were measured on another shell, as Ga's and Ge's 3d. Of the shifts in the first two groups, Si's 36 were 0.20 eV (10.8%) off; O's 12 were 0.50 eV (32.1%) off. As a test of the frozen core, HSE06's shifts between gas molecules were set against all-electron ΔSCF in PySCF: F 1s was, on average over 9 shifts, 0.05 eV (3%) off, mostly too large; Si 2p was, on average over 5 shifts, 0.26 eV (12%) too large; O 1s was, on average over 15 shifts, 0.02 eV (1%) off. In r²SCAN, a cell of twice the area moved six shifts in three clean stacks by up to 0.04 eV (4% of a shift of 1 eV), and a 4 × 4 mesh of k-points by up to 0.01. A shift between two layers includes this model's interface dipole. Its error can only be judged from the band offsets, which have the functional's own error too. In our DFT code's HSE06 its barrier for holes from Si into amorphous SiO₂, as a mean over its interfaces, is 0.81 eV (18%) under the median of 4 laboratories' measurements. Over this study's defects the size checks average 0.02, 0.03 and 0.07 eV at charges 0, ±1 and ±2 (about 9, 3 and 6% of the initial-state changes), though far-reaching forms have none. At ±3 and ±4, where few have one, the correction for the defect's images averages 0.4 eV (25%). No higher charge has one, so those are the least sure. ", "conventions": "A shift is positive where the binding energy is higher, and counts from a layer's mean line in the clean stack: Si 2p from that of the Si and O 1s from that of the amorphous SiO₂. A mean line is that of the layer's regular inner atoms, with their mean initial state and the mean screening of up to three of them. A shift's initial-state part is that of the core's Kohn–Sham level in the ground state, and its final-state part is the rest, which comes from how the hole is screened. Each binding energy is calculated as a difference from the same line in a gas, and put on an absolute scale by the measured F 1s at 694.23 eV in HF (as given in Huang, J. Chem. Theory Comput., 20, 7990, 2024), Si 2p at 107.3 eV in SiH₄ (as given in Ozaki, arXiv:1607.05544, 2016) and O 1s at 539.9 eV in H₂O (as given in Huang, J. Chem. Theory Comput., 20, 7990, 2024). A shift uses no measured value. The valence edge of Si is its bulk's, at the layer's middle in the clean stack, in each functional's own bands, and a crystal's includes spin–orbit coupling. Its distance from this cell's last filled level is our DFT code's, with r²SCAN's for PBEsol. A measurement from the Fermi level is higher by that level's height over the edge. An IAO charge is an atom's charge in our DFT code's intrinsic atomic orbitals, in HSE06, without the hole. Atoms keep their numbers in the clean stack. A depth counts from the plane that divides two layers, which an interface's own atoms can lie on either side of. Both interfaces are Si(001) under SiO₂. Added atoms follow the last. A change is an atom's binding energy with the defect, less its own in the clean stack. Places in Å count from the defect's centre, with z across the layers.", "mean_lines_of_the_clean_stack": [{"line": "Si 2p", "layer": "Si", "inner_atoms": 81, "of_which_a_hole_counts_in_the_mean": 1, "shift_eV": "the zero", "Si 2p binding energy from the valence edge of Si, eV": {"HSE06": 99.18, "r²SCAN": 99.32, "PBEsol": 99.65}, "standard_deviation_of_their_initial_state_shifts_in_PBEsol_eV": 0.1, "slope_of_the_layer's_initial_state_shifts_along_z_in_PBEsol_eV_per_nm": 0.07, "part of the line that is screening by the other layers, in the continuum model, eV": 0.02}, {"line": "Si 2p", "layer": "amorphous SiO₂", "inner_atoms": 27, "of_which_a_hole_counts_in_the_mean": 3, "shift_eV": {"HSE06": 4.06, "r²SCAN": 4.19, "PBEsol": 3.8}, "Si 2p binding energy from the valence edge of Si, eV": {"HSE06": 103.25, "r²SCAN": 103.51, "PBEsol": 103.45}, "standard_deviation_of_their_initial_state_shifts_in_PBEsol_eV": 0.15, "slope_of_the_layer's_initial_state_shifts_along_z_in_PBEsol_eV_per_nm": 0.17, "part of the line that is screening by the other layers, in the continuum model, eV": -0.18}, {"line": "O 1s", "layer": "amorphous SiO₂", "inner_atoms": 60, "of_which_a_hole_counts_in_the_mean": 3, "shift_eV": "the zero", "O 1s binding energy from the valence edge of Si, eV": {"HSE06": 532.27, "r²SCAN": 532.61, "PBEsol": 532.78}, "standard_deviation_of_their_initial_state_shifts_in_PBEsol_eV": 0.14, "slope_of_the_layer's_initial_state_shifts_along_z_in_PBEsol_eV_per_nm": 0.17, "part of the line that is screening by the other layers, in the continuum model, eV": -0.17}], "the_same_atoms_in_the_clean_stack": [{"atom": "Si127", "place": "3.3 Å into the amorphous SiO₂ from interface 1", "bonds_angstrom": {"H128": 1.465, "O280": 1.625, "O212": 1.627, "O248": 1.636}, "iao_charge": 1.57, "Si 2p shift, eV": {"HSE06": 3.16, "r²SCAN": 3.29, "PBEsol": 2.96}, "parts_of_PBEsol's_shift_eV": {"initial_state": 0.75, "final_state": 2.21}}, {"atom": "O212", "place": "3.5 Å into the amorphous SiO₂ from interface 1", "bonds_angstrom": {"Si175": 1.613, "Si127": 1.627}, "bond_angles_degrees": [137], "iao_charge": -0.92, "O 1s shift, eV": {"HSE06": -0.36, "r²SCAN": -0.36, "PBEsol": -0.35}, "parts_of_PBEsol's_shift_eV": {"initial_state": -0.16, "final_state": -0.19}}], "with_the_defect": [{"charge": "0", "net_spin_moment_mu_B": 0, "Fermi levels at which our DFT code's HSE06 has it lowest of the charges that stayed at the defect, in eV over the valence edge of Si where that layer comes nearest, in a gap of 1.13 eV": [0.0, 1.13], "place": "2.6 Å into the amorphous SiO₂ from interface 1", "new_bonds_angstrom": {"Si127–F281": 1.57}, "atoms_with_a_hole": [{"atom": "F281", "which": "added", "place": "1.9 Å into the amorphous SiO₂ from interface 1", "bonds_angstrom": {"Si127": 1.574}, "iao_charge": -0.54, "F 1s binding energy from the valence edge of Si, eV": {"HSE06": 686.01, "r²SCAN": 686.39, "PBEsol": 686.47}}, {"atom": "Si127", "which": "bonded to the added F", "place": "3.4 Å into the amorphous SiO₂ from interface 1", "bonds_angstrom": {"F281": 1.574, "O280": 1.611, "O212": 1.612, "O248": 1.62}, "iao_charge": 1.9, "Si 2p shift, eV": {"HSE06": 4.13, "r²SCAN": 4.24, "PBEsol": 3.84}, "parts_of_PBEsol's_shift_eV": {"initial_state": 1.43, "final_state": 2.41}, "change_eV": {"HSE06": 0.97, "r²SCAN": 0.95, "PBEsol": 0.88}, "parts_of_PBEsol's_change_eV": {"initial_state": 0.67, "final_state": 0.21}}, {"atom": "O212", "which": "2.0 Å from the defect's centre", "place": "3.5 Å into the amorphous SiO₂ from interface 1", "bonds_angstrom": {"Si127": 1.612, "Si175": 1.618}, "bond_angles_degrees": [138], "iao_charge": -0.92, "O 1s shift, eV": {"HSE06": -0.04, "r²SCAN": -0.05, "PBEsol": -0.06}, "parts_of_PBEsol's_shift_eV": {"initial_state": 0.03, "final_state": -0.09}, "change_eV": {"HSE06": 0.32, "r²SCAN": 0.31, "PBEsol": 0.3}, "parts_of_PBEsol's_change_eV": {"initial_state": 0.19, "final_state": 0.11}}], "near_atoms_angstrom": {"F281": [-0.11, 0.21, -0.75], "Si127": [0.11, -0.21, 0.75], "O280": [-1.14, 0.41, 1.56], "O248": [1.53, 0.4, 1.23], "O212": [0.09, -1.82, 0.85], "Si5": [2.69, 1.09, 0.32], "O187": [2.96, 0.0, -0.84], "Si175": [-0.97, -3.02, 0.64], "O190": [2.21, 2.53, -0.25], "O259": [-2.44, -2.38, 0.46], "O272": [0.35, 3.22, 1.33], "Si150": [-1.51, 0.82, 3.07], "O201": [-0.43, 0.24, -3.5], "O253": [-0.52, -2.27, -2.68], "O255": [-0.36, 2.81, -2.71], "O223": [-0.69, -0.2, 4.0], "O186": [-1.1, 2.37, 3.32], "Si140": [-0.49, -1.32, -4.0], "Si143": [-0.43, 1.8, -4.0]}, "PBEsol's initial-state changes of the near atoms' lines, with no hole, eV": {"Si127 2p": 0.67, "O280 1s": 0.17, "O248 1s": 0.18, "O212 1s": 0.19, "Si5 2p": 0.07, "O187 1s": 0.0, "Si175 2p": 0.08, "O190 1s": 0.02, "O259 1s": 0.05, "O272 1s": 0.03, "Si150 2p": 0.09, "O201 1s": -0.11, "O253 1s": -0.05, "O255 1s": -0.05, "O223 1s": 0.07, "O186 1s": 0.06, "Si140 2p": -0.06, "Si143 2p": -0.05}}], "agreement_of_the_functionals_on_the_changes": {"margin": 0.1, "all methods": {"on_each_atom's_sign": {"agree": 2, "disagree": 0}, "on_each_pair's_order": {"agree": 1, "disagree": 0}}, "r²SCAN against HSE06": {"on_each_atom's_sign": {"agree": 2, "disagree": 0}, "on_each_pair's_order": {"agree": 1, "disagree": 0}, "mean_difference": -0.015, "mean_absolute_difference_as_percent_of_the_mean_size": 2.3, "mean_absolute_difference_in_changes_between_atoms_as_percent_of_their_mean_size": 1.5}, "PBEsol against HSE06": {"on_each_atom's_sign": {"agree": 2, "disagree": 0}, "on_each_pair's_order": {"agree": 1, "disagree": 0}, "mean_difference": -0.055, "mean_absolute_difference_as_percent_of_the_mean_size": 8.5, "mean_absolute_difference_in_changes_between_atoms_as_percent_of_their_mean_size": 10.8}}, "median minutes for one hole on 32 CPUs, with each functional starting from the last one's orbitals": {"PBEsol": 5.7, "r²SCAN": 6.8, "HSE06": 26.5}, "run_times": ["single points of the ground state in VASP, in PBEsol, then r²SCAN, then HSE06, 2 runs (280 atoms): 2,075 to 2,875 s each on 32 vCPUs (AMD EPYC).", "single points with a core hole in VASP, in PBEsol, then r²SCAN, then HSE06, 12 runs (280 atoms): 1,581 to 4,788 s each on 32 vCPUs (AMD EPYC, Intel Xeon)."]}